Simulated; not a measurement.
{"formula": "BiSI", "space_group": "Pnma", "property": "an insulator's band gap by Slater's half-occupation idea, a semilocal stand-in for GW", "method": {"name": "the DFT-1/2 method, starting from the crystal as relaxed in r²SCAN+rVV10", "program": "VASP 6.6.1; Quantum ESPRESSO 7.5 for the free atoms' tabulated potentials", "run_in": "PBEsol-1/2", "in_general": "Ferreira, Marques and Teles's method (2008) adds to PBEsol the change in an atom's potential on losing half an electron, cut off to give the widest gap. It is self-consistent, without spin–orbit coupling. Against Tran and Blaha's measured gaps (2017), ours average 0.3 eV too wide for 32 semiconductors (at worst 1.0), and too narrow for five wide-gap oxides (0.5), seven wide-gap halides (1.0), and copper(I) oxide and halides (0.9). Quantum ESPRESSO's atomic code gives that change in the potential, and VASP the levels. Our own scripts trim the change, add it to the PAW data, choose the shells and radii, and find the band edges.", "caveats": ["Its base functional and its rule for d shells were kept here partly because the alternatives overshot measured gaps further, and this crystal may have been among those compared."]}, "structure": {"cell": {"a": 8.578, "b": 4.174, "c": 10.357}, "sites": [["Bi", "4c", 0.1298, 0.25, 0.1232], ["S", "4c", 0.3409, 0.25, 0.4521], ["I", "4c", 0.5094, 0.25, 0.8287]], "relaxed_in": "r²SCAN+rVV10", "starting_structure": "a measured one from the Crystallography Open Database"}, "values": {"band_gap_in_PBEsol-1/2_in_eV": 2.91, "excess_of_the_least_direct_gap_over_the_band_gap_in_PBEsol-1/2_in_eV": 0.01}, "notes_on_the_results": {"notes": ["Band gap in PBEsol-1/2, by VASP, on the structure that r²SCAN+rVV10 gave: 2.91 eV, indirect, from a point near k = (0, 0, 0.41) to a point near k = (0.22, 0, 0.38). At their nearest, the two edges' k-points lie 0.16 Å⁻¹ apart. The least direct gap is 2.92 eV, at a point near k = (0.22, 0, 0.38). Here k is in the reciprocal axes of the conventional cell.", "In plain PBEsol, the valence top's projection on the atoms' orbitals is 52% I p and 38% S p. Half an electron was taken from each of I 5p and S 3p.", "The radii were scanned on a coarser k-mesh, where plain PBEsol gives a gap of 1.67 eV. With I 5p's potential cut off at 1.89, 2.21 and 2.58 Å, the gap is 2.80, 2.91 and 2.78 eV, against 2.01 without it, so 2.20 Å was taken, at the peak of a curve through those. With S 3p's potential cut off at 1.56, 1.82 and 2.13 Å, the gap is 2.82, 2.91 and 2.81 eV, against 2.15 without it, so 1.82 Å was taken.", "With the correction, the projection is 50% I p and 39% S p at the valence top, and 69% Bi p at the conduction bottom. Spin–orbit coupling, which is left out, would lower a bottom of Bi p and narrow the gap.", "Band gap in r²SCAN+rVV10 itself, by our DFT code in the ground state: 2.07 eV, indirect, from a point near k = (0, 0, 0.41) to a point near k = (0.25, 0, 0.42)."]}, "run_times": {"this_calculation": ["VASP, PBEsol-1/2 ground state and band-edge search, with the coarser runs that choose the correction (12 atoms, 36 k-points): 15 min on 16 vCPUs (Intel Xeon)."]}}